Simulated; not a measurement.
{"formula": "Cu2HfTe2Se", "space_group": "C2/m", "property": "electric field gradients and quadrupole couplings", "method": {"name": "r²SCAN", "program": "dft", "known_error": "In our tests on 74 crystals, 83 quadrupole couplings of various elements lay typically 10% from the measured ones, and within 25% four times in five, though small ones can be far off."}, "notes": ["The gradients are for atoms at rest. Vzz is the tensor's principal value of largest size. A coupling is the size of eQVzz/h, for the isotope's tabulated quadrupole moment Q (Stone, IAEA, INDC(NDS)-0833, 2021). A site's number counts its element's sites in the structure's order.", "Spin–orbit coupling is left out, which can move the gradients at and beside Hf and Te. In our tests it moved some heavy elements' by next to nothing, and Bi's in Bi₂Se₃ by over half.", "The remaining notes are on the crystal's structure and ground state.", "r²SCAN puts Cu's and Ag's filled d levels too high, so such a compound's gap is typically 0.6 to 1.1 eV too narrow, and can close."], "caution": "Some of these results are doubtful; see the notes after them.", "structure": {"cell": {"a": 19.885, "b": 4.021, "c": 7.238, "beta": 98.39}, "sites": [["Cu", "4i", 0.0451, 0, 0.1569], ["Cu", "4i", 0.287, 0, 0.5761], ["Hf", "4i", 0.3579, 0, 0.9488], ["Te", "4i", 0.2498, 0, 0.2166], ["Te", "4i", 0.419, 0, 0.6294], ["Se", "4i", 0.083, 0, 0.854]], "relaxed_in": "r²SCAN", "starting_structure": "a calculated one from the Open Quantum Materials Database"}, "values": {"sites": {"Cu1": {"Vzz_1e21_V_per_m2": 2.96, "asymmetry": 0.54, "Vzz_axis": "at 29° to its shortest bond (to Se)", "isotope": "63Cu", "quadrupole_coupling_size_MHz": 15.7, "highest_NQR_line_MHz": 8.24}, "Cu2": {"Vzz_1e21_V_per_m2": -2.68, "asymmetry": 0.96, "Vzz_axis": "towards a neighbouring Te", "isotope": "63Cu", "quadrupole_coupling_size_MHz": 14.2, "highest_NQR_line_MHz": 8.15}, "Hf": {"Vzz_1e21_V_per_m2": 9.07, "asymmetry": 0.98, "isotope": "177Hf", "quadrupole_coupling_size_MHz": 739, "highest_NQR_line_MHz": 142}, "Te1": {"Vzz_1e21_V_per_m2": -12.3, "asymmetry": 0.37}, "Te2": {"Vzz_1e21_V_per_m2": -17.4, "asymmetry": 0.51}, "Se": {"Vzz_1e21_V_per_m2": 10.3, "asymmetry": 0.43}}}, "ground_state": {"method": "r²SCAN", "program": "dft", "energy_above_hull_meV_per_atom": 14, "magnetic_order": "none"}, "notes_on_the_results": {"notes": ["By Löwdin's projections, Cu1's d orbitals hold 9.76 electrons, and dxy + dx²−y² − (dxz + dyz)/2 − dz² is +0.05, with z along the axis of Vzz; Cu2's d orbitals hold 9.81 electrons, and dxy + dx²−y² − (dxz + dyz)/2 − dz² is −0.01, with z along the axis of Vzz. These counts move charge from anions to cations, so they compare only between sites with like neighbours, and to about 0.03 electron. A positive imbalance makes Vzz more positive, but uneven p orbitals, which aren't counted, often outweigh it.", "Where the asymmetry is near 1, Vzz's sign and axis say little."]}, "run_times": {"this_property": ["r²SCAN single point with electric field gradients (12 atoms, 135 k-points): 41 s on 4 vCPUs (AMD EPYC).", "r²SCAN single point (12 atoms, 135 k-points): 72 s on 4 vCPUs (AMD EPYC).", "Together these used 7.5 vCPU-minutes."]}}